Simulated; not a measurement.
{"series": "Crystals of Al2 with 2 ligands bound by 1 C, 2 ligands bound by 1 N and 2 O to 2 metal atoms", "what_changes": "the ligands, or the crystal's form", "about": "These values are gathered from the members' own records, and the series may have further members that aren't given here. A pair of members is compared in the methods that have both. The methods disagree on it if two put it in opposite orders, each by more than any stated margin, and it's otherwise too close to tell if one is within that margin. Signs are counted likewise. A percentage is null where the mean size is within the margin. Agreement between methods doesn't show that they're right.", "quantities": [{"quantity": "the static energy of sublimation, in kJ/mol", "methods_and_checks": ["Plane-wave PAW DFT in VASP 6.6.1, at 520 eV, without spin–orbit coupling. rev-vdW-DF2 relaxed the crystal, with its cell and in its starting symmetry unless a mode at Γ proved clearly unstable, and the free molecule. r²SCAN-D4, r²SCAN+rVV10 and, in all but the dearest crystals, PBE0-D4 are single points on those structures. The compound is taken to stay this crystal and to evaporate whole: melting, other crystal forms, the loss of a ligand and decomposition weren't calculated, so a value doesn't show that it can be sublimed. In a check against measurements, rev-vdW-DF2 met our marks for enthalpies and temperatures, but missed our mark for changes between like compounds. They're mostly halides, carbonyls, cyclopentadienyls and β-diketonates, with no amide or alkoxide. Some vibrations, single points and gases' shapes were redone after its first scores. On 69 measured crystals the enthalpy's mean error was 13% in rev-vdW-DF2, 13% in r²SCAN-D4, 19% in r²SCAN+rVV10 and 11% in PBE0-D4, with biases of +8%, +3%, +17% and +3%. Part of that is the measurements', as two of one compound differ by 13% on average, in the 39 that have several. In rev-vdW-DF2 the change between 92 like pairs was off by 14 kJ/mol (81% of its mean size), with the right sign in 40 of the 53 changes of 10 kJ/mol or more. On 29, the kelvins at which a measured pressure is reached were off by 8%, 12%, 8% and 12%, in that order of methods, and the pressures by a mean 1.0, 1.6, 1.0 and 1.7 powers of ten. For the 16 metal-organics, hypothetical packings included, log10 of the calculated pressure over the measured one averaged +1.2, +1.9, +0.1 and +2.4, and 9 M(acac)3's entropies of sublimation were 12 to 20% too high, which r²SCAN+rVV10's high enthalpies offset. Hypothetical packings were off by 24% in 25 enthalpies and 15% in 6 temperatures, in rev-vdW-DF2. The worst temperature, ZrBr4's, was off by -44%."], "members": [{"member": "Al2(C11H23NO3)2(Me)2 (C11H23NO3 is COCCN(CC(C)(C)[O-])CC(C)(C)[O-]; Me is [CH3-]) in P-1, COD 4083482", "rev-vdW-DF2": 193.3, "r²SCAN-D4": 172.9, "r²SCAN+rVV10": 204.7, "PBE0-D4": 156.4}, {"member": "Al2(C12H26N2O2)2(Me)2 (C12H26N2O2 is CN(C)CCN(CC(C)(C)[O-])CC(C)(C)[O-]; Me is [CH3-]) in P2_1/c, COD 4083484", "rev-vdW-DF2": 177.6, "r²SCAN-D4": 159.7, "r²SCAN+rVV10": 189.1, "PBE0-D4": 143.8}], "agreement": {"margin": 2.0, "all methods": {"on_each_member's_sign": {"agree": 2, "disagree": 0}, "on_each_pair's_order": {"agree": 1, "disagree": 0}}, "r²SCAN-D4 against rev-vdW-DF2": {"on_each_member's_sign": {"agree": 2, "disagree": 0}, "on_each_pair's_order": {"agree": 1, "disagree": 0}, "mean_difference": -19.2, "mean_absolute_difference_as_percent_of_the_mean_size": 10.3, "mean_absolute_difference_in_changes_between_members_as_percent_of_their_mean_size": 15.9}, "r²SCAN+rVV10 against rev-vdW-DF2": {"on_each_member's_sign": {"agree": 2, "disagree": 0}, "on_each_pair's_order": {"agree": 1, "disagree": 0}, "mean_difference": 11.4, "mean_absolute_difference_as_percent_of_the_mean_size": 6.2, "mean_absolute_difference_in_changes_between_members_as_percent_of_their_mean_size": 0.6}, "PBE0-D4 against rev-vdW-DF2": {"on_each_member's_sign": {"agree": 2, "disagree": 0}, "on_each_pair's_order": {"agree": 1, "disagree": 0}, "mean_difference": -35.3, "mean_absolute_difference_as_percent_of_the_mean_size": 19.1, "mean_absolute_difference_in_changes_between_members_as_percent_of_their_mean_size": 19.7}}}]}